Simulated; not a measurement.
{"step": "SiN* → N* + Si*", "face": "γ-TiAl(110)", "about": "Part of a survey of atoms and small clusters of C, B, Si and P, some with N or O, which a precursor or co-reactant might leave in the thermal atomic layer deposition of TiAl on itself. The slab was cut from the crystal at rev-vdW-DF2's lattice (a = 2.808, c = 4.064 Å), and is 8.4 Å thick, with its lowest 57% of atoms held and Al outermost. Its indices are those of the usual four-atom cell, whose a is √2 times that one. In rev-vdW-DF2 it had the lowest surface energy, by only 1 to 3%, of 8 endings of 5 low-index faces that aren't polar, each in its smallest cell, at chemical potentials midway between those of the film's equilibria with its two neighbouring solids. In rev-vdW-DF2's tests of this slab with Cl, CO and an adatom, a finer k-mesh than the energies' moved an energy of adsorption by up to 0.02 eV (1.3%), a wider cell (where the site was the same) by 0.02 eV (1.4%), and more held layers by 0.09 eV (6.0%), where the percentages are of those energies' mean size. The film is taken to be this form of the crystal, though it may grow in another, or be amorphous. The clean slab has no moment in rev-vdW-DF2, but r²SCAN+rVV10 has a magnetic state that is 5 meV an atom lower, which isn't used.", "method": "Plane-wave PAW DFT in our DFT code. rev-vdW-DF2 made the structures and vibrations, from starts that learned potentials proposed, and r²SCAN+rVV10, optB88-vdW and RPBE are single points on those structures. optB88-vdW is close kin to rev-vdW-DF2, so their agreement shows little, and RPBE has no dispersion, so it binds large fragments too weakly. A star marks what is adsorbed. Each fragment is alone in its cell on a clean face, where a film that grows is crowded and rough. Energies are electronic, with no zero-point energy unless they say so. The slab is Al48Ti36, with its lowest 48 atoms held, in a cell of 1.37 nm² by 22.5 Å, with a dipole correction. Its k-mesh is 2×2 shifted for structures and 3×3 for energies, which are extrapolated from a Gaussian smearing of 0.2 eV. Each energy had a search for lower electronic states. rev-vdW-DF2's also tested for a magnet, and the other methods have spin only where it found one. Wavenumbers are with the slab held still, so by the reduced mass the stretch of a bond to one of its atoms is too low, by up to about half where that atom is much the lighter. Reactants and products are each at their lowest found, and apart, from runs that aren't among those timed here. Atoms count as bonded within 1.22 times the sum of their covalent radii plus 0.1 Å, and hollows of different stacking aren't told apart.", "search": "The learned potential PET-MAD began 18 scans and 40 guesses with the bonds half made, and refined the lowest, which it also tried at 24 other places. Another learned potential climbed from 32 copies of the lowest tops. DFT tried 1 of the lowest paths, and a lower one may exist. Moves between sites and conformers are taken to be faster than the step. One calculator jumped between all these structures, which is the likely cause of any warning on its trajectory's energy.", "known_errors": ["Against 15 barriers of small molecules on Ru, Rh, Ir and NiAl, derived from measurements (three are those of functionals that match molecular beams, one of them RPBE), the mean absolute error was 0.41 eV (46% of the mean size) in rev-vdW-DF2, 0.50 (55%) in r²SCAN+rVV10, 0.35 (39%) in optB88-vdW and 0.16 (18%) in RPBE. On average rev-vdW-DF2 put the 7 from the gas 0.56 eV (77%) too low, the 5 splittings on the surface 0.29 eV (31%) too low and the 3 recombinations 0.28 eV (22%) too high. In rev-vdW-DF2, 29 differences between them of over 0.2 eV (0.87 on average) were 58% off, and 86% had the right sign. So rev-vdW-DF2 missed our pass mark (0.2 eV and 25%, with differences under 50% off and 85% right in sign). RPBE met it. Trends between faces are barely tested. No measured case had a halogen, a precursor or a large ligand, or was on Mo or a silicide.", "No measured case had B, Si, P, a bare cluster or a C–C scission, and the error in an energy of formation grows with each atom.", "A random 162 steps were searched again on PET-MAD alone, about three times as hard and from another seed. In rev-vdW-DF2 its top was over 0.1 eV lower (about 14% of a typical barrier) in 24, and that much higher in 11. Only 10 of the lower ones were converged saddles that lead to the products, and those were at most 0.5 eV lower.", "As a test of the program alone, VASP made r²SCAN+rVV10 single points on the same structures for 1099 steps of smaller fragments without spin. Its barriers differed from our DFT code's by a mean 0.004 eV (0.6% of their mean size), and by at most 0.03."], "outcome": "The top is a saddle that was converged on DFT's forces, with a negative curvature along its mode. DFT relaxations from its two sides gave the structures before and after it. Those could stop at 0.05 eV/Å, so either may be a shelf and no true minimum.", "top_above_the_reactants_eV": {"rev-vdW-DF2": 0.29, "r²SCAN+rVV10": 0.33, "optB88-vdW": 0.27, "RPBE": 0.33, "range": "0.06 eV, 20% of their mean size (0.06 eV without RPBE)"}, "reaction_energy_eV": {"rev-vdW-DF2": -0.08, "r²SCAN+rVV10": -0.17, "optB88-vdW": -0.09, "RPBE": -0.06, "range": "0.11 eV, of values near zero (0.09 eV without RPBE)", "signs": "agree"}, "rates": {"about": "By transition-state theory, at kT/h over the highest in free energy of the top and the two sides, with no tunnelling, diffusion or count of equivalent paths. Where two fragments meet, a constant is per site, and is to be multiplied by both coverages. The adsorbate's atoms vibrate harmonically on a rigid slab, with imaginary modes and those under 50 cm⁻¹ raised to that, which understates the entropy of what is loosely bound.", "°C": [200, 300, 400], "forward": {"rev-vdW-DF2_zero_point_change_to_the_top_eV": -0.02, "rev-vdW-DF2_prefactor_over_the_top_at_300_°C_per_s": "5.3e+12", "log10_rate_constant_per_s": {"rev-vdW-DF2": [9.8, 10.3, 10.7], "r²SCAN+rVV10": [9.4, 10.0, 10.4], "optB88-vdW": [10.0, 10.5, 10.9], "RPBE": [9.4, 10.0, 10.4], "range": [0.6, 0.5, 0.5], "range_without_RPBE": [0.6, 0.5, 0.5]}}, "backward": {"rev-vdW-DF2_zero_point_change_to_the_top_eV": -0.02, "rev-vdW-DF2_prefactor_over_the_top_at_300_°C_per_s": "2.8e+12", "log10_rate_constant_per_s": {"rev-vdW-DF2": [8.6, 9.3, 9.8], "r²SCAN+rVV10": [7.3, 8.2, 8.9], "optB88-vdW": [8.7, 9.4, 9.9], "RPBE": [8.5, 9.2, 9.7], "range": [1.4, 1.2, 1.0], "range_without_RPBE": [1.4, 1.2, 1.0]}}}, "in_rev-vdW-DF2": {"apart": {"SiN*": "N to 2 Al and 2 Ti; Si to 4 Al and 1 Ti", "N*": "N to 2 Al and 2 Ti", "Si*": "Si to 2 Al and 2 Ti"}, "along_the_path": {"before": {"eV_against_the_top_on_the_structures_mesh": -0.3, "parting_N1–Si2_Å": 1.9, "bonded": "N to 2 Al and 2 Ti; Si to 4 Al and 1 Ti"}, "top": {"eV_against_the_top_on_the_structures_mesh": 0.0, "parting_N1–Si2_Å": 2.59, "bonded": "N to 2 Al and 2 Ti; Si to 2 Al and 2 Ti"}, "after": {"eV_against_the_top_on_the_structures_mesh": -0.35, "parting_N1–Si2_Å": 4.06, "bonded": "N to 2 Al and 2 Ti; Si to 4 Al and 1 Ti"}}, "at_the_top": {"bonds_to_the_slab_Å": {"N1–Al(s)": [1.96, 1.96], "N1–Ti(s)": [2.0, 2.07], "Si2–Al(s)": [2.45, 2.45], "Si2–Ti(s)": [2.81, 2.82]}, "bader_charge_e": -3.19, "bader_charges_e": {"N1": -2.02, "Si2": -1.17}, "work_function_eV": {"clean": 4.29, "with_it": 4.38}, "d_band_centre_of_the_bonded_atoms_when_clean_eV": 1.13, "largest_move_of_a_slab_atom_Å": 0.23, "wavenumbers_cm-1": "150i 212 257 304 404 514", "structure_Å": "N1 0.00 0.00 0.00; Si2 0.00 2.36 1.06; Ti(s) 0.00 -1.60 -1.31; Ti(s) 0.00 1.28 -1.53; Al(s) 1.95 -0.13 0.11; Al(s) -1.95 -0.13 0.11; Ti(s) 0.02 3.98 -1.25; Al(s) 2.23 2.68 0.11; Al(s) -2.23 2.68 0.10"}}, "run_times": ["a search for a fragment's poses with the learned potential PET-MAD (86 atoms): 166 s on 16 vCPUs (AMD EPYC).", "a search for a step's saddles with the learned potential PET-MAD (86 atoms): 351 s on 16 vCPUs (AMD EPYC).", "rev-vdW-DF2 search for a saddle and its ends in our DFT code, with the learned potential PET-MAD choosing the steps (86 atoms): 277 s on 16 vCPUs (AMD EPYC).", "rev-vdW-DF2 relaxation of a slab in our DFT code (84 atoms): 24 s on 16 vCPUs (AMD EPYC).", "rev-vdW-DF2 single point on a slab in our DFT code, with a search for lower electronic states, 3 runs (84 to 86 atoms): 16 to 309 s each on 16 vCPUs (AMD EPYC).", "r²SCAN+rVV10 single point on a slab in our DFT code, with a search for lower electronic states, 2 runs (84 to 86 atoms): 80 to 137 s each on 16 vCPUs (AMD EPYC).", "optB88-vdW single point on a slab in our DFT code, with a search for lower electronic states, 2 runs (84 to 86 atoms): 35 to 80 s each on 16 vCPUs (AMD EPYC, Intel Xeon).", "RPBE single point on a slab in our DFT code, with a search for lower electronic states, 2 runs (84 to 86 atoms): 23 to 29 s each on 16 vCPUs (AMD EPYC).", "searches for saddles and their ends with a learned potential, and not DFT (86 atoms): 19 s on one shared H100.", "rev-vdW-DF2 force constants of an adsorbate by finite differences in our DFT code (86 atoms): 139 s on 16 vCPUs (AMD EPYC)."]}